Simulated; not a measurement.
{"formula": "Ba2GeTe2Se2", "space_group": "P2_1/m", "property": "refractive index and optical absorption", "method": {"name": "r²SCAN+rVV10 by independent particles, moved to HSE06's gap, without excitons, local fields, phonons or spin–orbit coupling", "program": "dft", "known_error": "In our tests on 54 crystals with direct gaps over 1.2 eV, it missed the refractive index measured below the gap by 3% on average, while Abbe numbers were about a quarter too high, and absorption near the edge was often only half the measured."}, "notes": ["If p, d or f levels of Te form a band edge, spin–orbit coupling mixes them, which can brighten a weak or forbidden transition, though not one that parity forbids, and can shrink the spread between polarisations.", "The onsets share the error of HSE06's gap. In our tests on 150 semiconductors to which it gave 1 to 4 eV, HSE06 missed the measured gap by 0.3 eV on average, and was up to about 1 eV too narrow in ionic ones.", "The remaining notes are on the crystal's structure and ground state.", "Without spin–orbit coupling, a narrow gap in r²SCAN+rVV10 of a compound of Sb, Te, Hg or Tl can be too wide as well as too narrow.", "With spin–orbit coupling a gap in r²SCAN+rVV10 is usually too narrow, so it needn't be nearer the real one than the gap without."], "caution": "Some of these results are doubtful; see the notes after them.", "values": {"refractive_index_at_long_wavelengths": 2.56, "electronic_permittivity": 6.54, "refractive_index_at_589_nm": 2.92, "refractive_index_at_589_nm_by_polarisation": {"along b": 2.71, "nearly perpendicular to the bc plane": 2.85, "at 5° from c": 3.18}, "birefringence_at_long_wavelengths": 0.179, "birefringence_at_589_nm": 0.466, "abbe_number": null, "onset_of_direct_absorption_at_1_per_μm_eV": 2.07, "onset_above_band_gap_eV": 0.51, "onset_of_direct_absorption_at_10_per_μm_eV": 2.56, "direct_absorption_at_589_nm_per_μm": 1.2, "efficiency_of_an_ideal_solar_cell_0.5_μm_thick_by_direct_absorption_percent": 20.8}, "structure": {"cell": {"a": 7.429, "b": 7.211, "c": 9.296, "beta": 108.36}, "sites": [["Ba", "2e", 0.219, 0.25, 0.0546], ["Ba", "2e", 0.2292, 0.25, 0.5568], ["Ge", "2e", 0.7856, 0.25, 0.1989], ["Te", "2e", 0.6062, 0.25, 0.3955], ["Te", "2e", 0.6144, 0.25, 0.9112], ["Se", "4f", 0.0039, 0.0041, 0.7458]], "relaxed_in": "r²SCAN+rVV10", "starting_structure": "a calculated one from the Materials Project"}, "ground_state": {"method": "r²SCAN+rVV10", "program": "dft", "energy_above_hull_meV_per_atom": 0, "magnetic_order": "none"}, "notes_on_the_results": {"notes": ["Every transition is moved up by 0.45 eV, which makes the least direct gap 1.57 eV, as in HSE06. The band gap in HSE06 is 1.55 eV, and without phonons nothing is absorbed between the two.", "The transition across r²SCAN+rVV10's least direct gap, at Γ, is weak: its Kane energy 2|p|²/m is 0.41 eV, as a mean over polarisations. The first transition at that point whose mean Kane energy is 1 eV or more lies 0.63 eV higher.", "Direct absorption that is under 1 per μm, but can still matter in a thick piece, begins at the least direct gap of 1.57 eV.", "Some polarisation reaches 1 per μm at 1.61 eV, and at 2.15 eV all of them do, a spread of 0.54 eV. The first polarisation lies along b and the last along b, 0° apart. In between, the strongest absorption falls back to 1.1 per μm, at 2.03 eV.", "Up to 9 eV, the mean ε₂, smoothed, has peaks of 3.5 at 3.1 eV and 12 at 5.7 eV.", "Light of 589 nm lies above the direct gap, so the index there is the real part of a complex one, which we haven't tested and which can change fast with the wavelength. The mean index rises by 0.3476 from 656 to 486 nm, for an Abbe number of 5.5, which doesn't count, since the crystal absorbs at or near those wavelengths.", "Sunlight (AM1.5G) offers 27.2 mA/cm² above the band gap of 1.55 eV, of which a film 500 nm thick on a mirror, with no reflection at its front, absorbs 18.2. With only the radiative loss of a perfect absorber with that gap, a film's efficiency would be 20.8%.", "Spin–orbit coupling, which is left out, narrows the least direct gap by 0.14 eV, and may move the onsets by as much."]}, "run_times": {"this_property": ["HSE06 single point with band energies (14 atoms, 36 k-points, bands at 3 k-points): 37 s on 32 vCPUs (AMD EPYC).", "r²SCAN+rVV10 single point with independent-particle optics, 2 runs (14 atoms, 36 k-points): 49 s (1 k-point for the optics, 44 empty bands) and 18 min (101 empty bands) on 4 vCPUs (AMD EPYC).", "Together these used 94 vCPU-minutes."]}}